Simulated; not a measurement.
{"formula": "Fe5Rh4Pd", "space_group": "P4/mmm", "property": "Bader charges", "method": {"name": "r²SCAN, with Bader's analysis of the density", "program": "our DFT code", "known_error": "In our tests on over 100 crystals, our DFT code's and VASP's mean charges of an element differed by 0.01 e in the median, and by about 0.3 e at most, in perchlorates, where our DFT code's match a calculation with all the electrons."}, "notes": ["A Bader charge is not an oxidation state: in a salt it's usually smaller, and in an alloy it also counts how the atoms share the space.", "Our own script averages the atoms' charges, and gives any maximum of the density on a bond between two like atoms of a non-metal or metalloid to those atoms.", "Electrons between the atoms, as in an electride, count as an atom's unless the density has a maximum there.", "The remaining notes are on the crystal's structure and ground state.", "r²SCAN puts the magnetic metals Cr, Fe and Co too low in energy beside many of their compounds, so one that has been made can seem unstable, most of all where that element is among its competing phases.", "r²SCAN can give a metal moments that are too large, or that the real one lacks, and can choose the wrong order."], "caution": "The crystal's structure or ground state is in some doubt; see the notes after the results.", "structure": {"cell": {"a": 3.002, "c": 14.984}, "sites": [["Fe", "1a", 0, 0, 0], ["Fe", "2g", 0, 0, 0.1988], ["Fe", "2g", 0, 0, 0.3968], ["Rh", "2h", 0.5, 0.5, 0.0996], ["Rh", "2h", 0.5, 0.5, 0.299], ["Pd", "1d", 0.5, 0.5, 0.5]], "relaxed_in": "r²SCAN", "starting_structure": "a calculated one from the Alexandria database"}, "values": {"mean_charges_e": {"Fe": 0.67, "Rh": -0.67, "Pd": -0.66}, "mean_basin_volumes_Å3": {"Fe": 10.4, "Rh": 16.6, "Pd": 16.7}}, "ground_state": {"method": "r²SCAN", "program": "our DFT code", "energy_above_hull_meV_per_atom": 34, "magnetic_order": "ferromagnetic", "kind_of_order_is_decided_in_this_method": false}, "notes_on_the_results": {"notes": ["The remaining notes are on the crystal's structure and ground state.", "The crystal's relaxation moved far from the starting structure.", "The magnetic order is undecided, since the lowest states are too close to rank with confidence.", "The ground state leaves out spin–orbit coupling, which is strong on Rh, and can change or remove the moments, and with them the order and any gap."]}, "run_times": {"this_property": ["Our DFT code, r²SCAN single point with Bader charges (10 atoms, 676 k-points, spin-polarised): 16 s on 16 vCPUs (AMD EPYC)."]}}